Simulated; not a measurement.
{"formula": "Nb2MoO6", "space_group": "P2/c", "property": "a calculation that gave no result", "of": {"calculation": "the electrons' response", "settings": {"functional": "hse06"}}, "method": {"name": "the electrons' response in HSE06, for the crystal as relaxed in r²SCAN+U (U = 2.7 eV on Mo)", "program": "dft"}, "notes": ["The remaining notes are on the crystal's structure and ground state.", "The gap in r²SCAN+U may be too narrow, but a U on Mo or W can also open a gap in a crystal that is really a metal.", "r²SCAN+U can choose the wrong magnetic order, or give one to a crystal that really has none."], "caution": "The crystal's structure or ground state is in some doubt; see the notes after the results.", "structure": {"cell": {"a": 4.603, "b": 9.051, "c": 5.152, "beta": 90.23}, "sites": [["Nb", "2e", 0, 0.0673, 0.25], ["Nb", "2e", 0, 0.4071, 0.25], ["Mo", "2f", 0.5, 0.7454, 0.25], ["O", "4g", 0.229, 0.2511, 0.4075], ["O", "4g", 0.2323, 0.4279, 0.9251], ["O", "4g", 0.2465, 0.0845, 0.9141]], "relaxed_in": "r²SCAN+U (U = 2.7 eV on Mo)", "starting_structure": "a calculated one from the Alexandria database"}, "ground_state": {"method": "r²SCAN+U", "program": "dft", "energy_above_hull_meV_per_atom": 71, "magnetic_order": "antiferromagnetic", "kind_of_order_is_decided_in_this_method": false}, "notes_on_the_results": {"notes": ["The electrons settled in another magnetic state.", "The remaining notes are on the crystal's structure and ground state.", "The crystal's relaxation began in space group P-31m with 9 atoms in the primitive cell, and didn't keep that symmetry.", "The lowest calculated mixture of competing phases rests on the fitted energy of Mo, with which that metal's compounds are usually off by 0.1 eV for each of its atoms, and seldom by over 0.3. Alloys and other metal-rich compounds of Mo are left out in r²SCAN+U, and one of them might lower the mixture.", "The magnetic order is undecided, since the lowest states are too close to rank with confidence.", "Against the structure on which the magnetic orders were first compared, the lowest one's relaxation strains the crystal by up to 1.0% and shifts atoms by up to 0.14 Å."]}, "run_times": {"this_calculation": ["HSE06 single point (36 atoms, 20 k-points, spin-polarised): 2.8 min on 16 vCPUs (Intel Xeon).", "HSE06 DFPT permittivity and Born charges with their ground state (36 atoms, 20 k-points, spin-polarised): 68 min on 32 vCPUs (Intel Xeon).", "Together these used 37 vCPU-hours."]}}